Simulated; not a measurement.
{"formula": "Ra2Mn3Sb2O2", "space_group": "I4/mmm", "property": "relaxed structure and formation energy", "method": {"name": "r²SCAN", "program": "dft", "known_error": "On magnetic metals in our tests, it missed measured formation enthalpies by 0.08 eV per atom and volumes by 2% on average."}, "notes": ["DFT took every step of the relaxation. No distortion of lower symmetry was looked for, except any that an order of spins or orbitals brings, so the crystal may be unstable against one.", "The values with spin–orbit coupling rest on a further run, with no atom moved and the spins started along c. All the others leave it out.", "The hull is built from a list of measured and predicted phases of these elements, in the same method. Most of those were relaxed by a learned potential and then loosely by DFT, which in a few left the potential's cell as it was.", "In our tests the cohesive energies of 22 transition metals missed by 0.4 eV per atom on average, and a compound carries its elements' errors in proportion.", "A label such as Mn1 counts that element's sites, in the structure's order.", "Our list of phases has no other structure of this formula, so none was compared.", "Nearly all the compounds of Ra from which the hull is built are copies of like elements' compounds, so a missing competing phase is likelier than usual.", "Radium has no stable isotope, so this crystal is radioactive.", "r²SCAN can give a metal moments that are too large, or that the real one lacks, and can choose the wrong order.", "r²SCAN's large moments on Mn made several metals' volumes over 5% too large in our tests."], "caution": "Some of these results are doubtful; see the notes after them.", "values": {"formation_energy_eV_per_atom": -1.404, "energy_above_hull_meV_per_atom": 29, "cohesive_energy_eV_per_atom": 4.0, "band_gap_eV": 0.0, "states_at_fermi_level_per_eV_per_atom": 0.08, "unenhanced_sommerfeld_coefficient_mJ_per_K2_per_mol_of_atoms": 0.19, "density_g_per_cm3": 7.1, "volume_Å3_per_atom": 23.19, "magnetic_order": "antiferromagnetic", "kind_of_order_is_decided_in_this_method": true, "net_moment_μB_per_formula_unit": 0.0, "formation_energy_with_spin_orbit_eV_per_atom": -1.405, "band_gap_with_spin_orbit_eV": 0.0, "states_at_fermi_level_with_spin_orbit_per_eV_per_atom": 0.09, "dimensions_of_bonding": 3, "is_polar": false, "nearest_neighbours_Å": {"Mn–O": 2.2, "Mn–Sb": 2.74, "Ra–O": 2.84}, "neighbours": {"Ra": "4 O at 2.84 Å, 4 Mn at 3.59 Å, 1 Ra at 3.62 Å and 4 Sb at 3.67 Å", "Mn1": "4 O at 2.20 Å [MnO₄ square]", "Mn2": "4 Sb at 2.74 Å and 4 Mn at 3.11 Å", "Sb": "4 Mn at 2.74 Å and 4 Ra at 3.67 Å", "O": "2 Mn at 2.20 Å (180° apart) and 4 Ra at 2.84 Å [OMn₂Ra₄ octahedron, angles 79 to 101°]"}, "lowest_mixture_of_other_formulas": [{"formula": "RaMn2Sb2", "space_group": "I4/mmm", "share_of_atoms": 0.556, "formation_energy_eV_per_atom": -0.714, "structure_is_by_analogy": true}, {"formula": "RaMnO2", "space_group": "P3_121", "share_of_atoms": 0.444, "formation_energy_eV_per_atom": -2.329, "structure_is_by_analogy": true}], "energy_above_that_mixture_meV_per_atom": 29}, "structure": {"cell": {"a": 4.391, "c": 21.646}, "sites": [["Ra", "4e", 0, 0, 0.4164], ["Mn", "2a", 0, 0, 0], ["Mn", "4d", 0, 0.5, 0.25], ["Sb", "4e", 0, 0, 0.174], ["O", "4c", 0, 0.5, 0]], "relaxed_in": "r²SCAN", "before_relaxation": {"source": "a guess, made by putting other elements into a known structure and scaling its cell", "space_group": "I4/mmm", "cell": {"a": 4.437, "c": 21.318}, "sites": [["Ra", "4e", 0, 0, 0.4182], ["Mn", "2a", 0, 0, 0], ["Mn", "4d", 0, 0.5, 0.25], ["Sb", "4e", 0, 0, 0.1677], ["O", "4c", 0, 0.5, 0]]}}, "notes_on_the_results": {"notes": ["The states at the Fermi level are averaged over about 0.1 eV. Its bands overlap so little that this average may be what gives it most of them, so they and the Sommerfeld coefficient are only rough.", "Through its 4 O, Ra shares a face with 1 Ra, edges with 4 Mn, and corners with 8 Ra (Ra–O–Ra 101 to 180°). Through its 4 O, Mn1 shares edges with 8 Ra, and corners with 4 Mn (Mn–O–Mn 180°). That count leaves out Sb.", "The formation energy is relative to bcc Ra, antiferromagnetic δ-Mn (lower in r²SCAN than its usual form), rhombohedral Sb and O₂ molecules.", "It has no gap, as the valence and conduction bands overlap, by at least 0.18 eV.", "With spin–orbit coupling it has no gap, as the valence and conduction bands overlap by at least 0.15 eV. Without it there is none, as they overlap by at least 0.18 eV. The two overlaps come from different k-points, so a change in them needn't all be the coupling's.", "Its bands, in r²SCAN, touch or overlap only slightly, and that functional can close a real gap."]}, "run_times": {"relaxation_and_ground_state": ["r²SCAN single point, 5 runs (spin-polarised): from 41 s (9 atoms, 75 k-points) to 1.9 min (18 atoms, 72 k-points, light settings) on 4 vCPUs (Intel Xeon), summing to 5.5 min.", "r²SCAN single point, 7 runs (spin-polarised): from 20 s (18 atoms, 100 k-points, light settings) to 89 s (18 atoms, 252 k-points) on 16 vCPUs (Intel Xeon), summing to 5.2 min.", "r²SCAN relaxation, 3 runs (spin-polarised): from 1.7 min (9 atoms, 243 k-points, 8 steps) to 5.4 min (18 atoms, 98 k-points, 9 steps) on 16 vCPUs (Intel Xeon), summing to 9.0 min.", "r²SCAN single point with band energies, 3 runs (18 atoms, 252 k-points, spin-polarised): from 46 s (bands at 15 k-points) to 1.9 min (bands at 129 k-points) on 16 vCPUs (Intel Xeon), summing to 4.0 min.", "r²SCAN single point with density of states (18 atoms, 50 k-points, 400-point k-mesh for the density of states, spin-polarised): 97 s on 16 vCPUs (Intel Xeon).", "r²SCAN+SOC single point with density of states (18 atoms, 50 k-points, 400-point k-mesh for the density of states): 38 min on 16 vCPUs (Intel Xeon).", "r²SCAN+SOC single point with band energies (18 atoms, 50 k-points, bands at 15 k-points): 16 min on 16 vCPUs (Intel Xeon).", "Together these used 20 vCPU-hours."]}}